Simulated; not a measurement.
{"property": "capture of carriers at a defect's level", "host": "4H-SiC", "formula": "SiC", "space_group": "P6_3mc", "defect": "As on a site of Si next to a vacancy of C", "symbol": "As_Si–v_C", "level": "(0/-1)", "lies_on": "the hexagonal site of Si and the quasi-cubic site of C", "series": ["Capture at the levels of As_Si–v_C in 4H-SiC", "Capture at the (0/-1) level of As_Si in 4H-SiC, alone and with a neighbouring defect", "Capture at the (0/-1) level of v_C in 4H-SiC, alone and with a neighbouring defect"], "method": "Every value is calculated by DFT, and not measured, in our plane-wave PAW DFT code. Each is under its method's name: the screened hybrid HSE06; DD-r²SCAN, which is r²SCAN with a share of 1/ε∞ = 0.151 of unscreened exact exchange; the middle-range hybrid HISS; or plain r²SCAN, whose gap is too narrow. The cell has 160 sites, on r²SCAN's lattice, with a shifted 2×2×2 k-mesh and smooth cutoffs centred on 390 eV (HSE06, DD-r²SCAN, HISS and r²SCAN). Each charge's start came from a search of many sites, shapes and spins in r²SCAN and HSE06, on an earlier build. HSE06 relaxed those starts. To find two states that a downhill path joins, one charge's structure is then given the other charge and relaxed. Each method relaxed both states at those spins, and followed each along the line through the minima, with closed shells kept unpolarised. Lower electronic states were searched for at both minima's structures, and not at the other points. The points take a looser SCF tolerance than the default, which moved a test's energy by under 0.2 meV. Where the carrier leaves its orbital on the defect, the difference of the two curves is extended as a straight line. Levels have Kumagai and Oba's correction (Phys. Rev. B 89, 195205), and count from that method's own band edges. The ions beyond the cell are added, as a second vibration that a point charge displaces, to the relaxation energies, Huang–Rhys factors, light, barriers and cross-sections. Cross-sections follow Alkauskas, Yan and Van de Walle (Phys. Rev. B 90, 075202), on each method's anharmonic curves. All take HSE06's electron–phonon coupling with the bands within 26 meV of the edge, uncorrected for the cell's charge, and a point charge's Sommerfeld factor at HSE06's harmonic mean mass. That analysis is by our own code. There is no spin–orbit coupling, dispersion term, vibrational entropy or narrowing of the gap by vibrations.", "lab_check": {"result": "This kind missed most of the marks that were set before it was compared with measurements. Only its levels passed. The figures are HSE06's, mostly for Si, Ge and GaN, and no gate oxide or silicon nitride was checked.", "levels": "Passed in HSE06 and DD-r²SCAN, and missed in the other two. 55 of 57 were found, and missed by 0.13 eV on average (10% of the gap), and by up to 0.67. DD-r²SCAN's missed by 0.13, HISS's by 0.18 and r²SCAN's by 0.28. Differences within a host missed by 0.14 eV, which is 90% of their mean size, though those over 0.2 eV had the right sign in 93% of pairs. The only three in oxides (Ga₂O₃ and ZnO) were all about 0.4 eV too shallow (34 to 71% of their depth). HSE06's gaps of GaN and AlN are 8% too narrow, and the other hybrids' 5 to 16% too wide. Oxides' gaps may be further off.", "relaxation_energies": "Missed. 20 were too large by 0.17 eV on average (53% of the measured mean), as an offset and not a factor, and the other hybrids' were larger still. In GaN about 0.07 eV of that comes from how the measured ones are defined. Changes within a host were good to 28%, and those over 0.1 eV had the right sign in 96% of pairs. Ten phonon energies were 37% too low, largely as they leave out the ions beyond the cell.", "light": "Missed. All 16 energies were too low, by 0.45 eV on average (17%; DD-r²SCAN's missed by 12% and HISS's by 11%) and by up to 1.3 in ZnO, though changes over 0.2 eV within a host all had the right sign. Ten widths in GaN were within 11% on average, but their order was unreliable.", "cross_sections": "Missed badly. 30 of 44 got a value. The 16 that release under three times their relaxation energy were off by a median factor of 10, and by up to 10⁵. The other 14 were off by a median factor of about 6,000, and by up to 10¹⁰ or more, nearly all too low, as were all 7 at attractive centres.", "barriers": "Missed. The cross-sections' own had a value for only 11, which missed by 0.02 eV on average, or as much as their size. Of the 16 classical barriers on the curves, 8 were under 0.1 eV, and the rest were 0.12 to 2.3 eV. So a high barrier or a small cross-section here doesn't show that the real capture is slow."}, "known_error": "A random sample, of 69 levels of 25 defects, was repeated in HSE06 in a cell about twice as large, at one k-point. In gaps over 2 eV the levels moved by 0.3% of the gap on average, the relaxation energies by 1.5% of their mean and the barriers by 5% of theirs. In narrower gaps those were 1.3%, 7% and 27%, the last mostly in a few cases. Cross-sections typically moved under twofold, but at worst by over 10⁵ (in Ge). By the later, fuller set of those repeats, about one in nine distances between the minima, and one in seven Huang–Rhys factors, moved by 10% or more. Searching 26 crossings in all coordinates changed their barriers by about 20% of their mean, and lowered 5 by over 0.1 eV. In a small cell, VASP's HSE06 repeated 172 sums of the two relaxation energies to 0.3% of their mean in the wider gaps, and to 0.5% in the narrower. In one more it ended in another electronic state, and was 55% higher. A barrier that rests on an extended curve is rough. Searching 61 defects again, with three times the random moves, found a lower state at 7 of their 183 stable charges (4%).", "definitions": "Q is the mass-weighted distance along the straight line from the higher charge's minimum (x = 0) to the lower's (x = 1). A charge's relaxation energy is its energy at the other's structure above its own minimum. Its phonon energy is from the cell's curvature along Q about that minimum, and its Huang–Rhys factor counts the phonons in its relaxation. A barrier on the curves is the least classical energy at which the two states meet, with the carrier at its band's edge. Tunnelling or a crossing off the line can make a real activation energy far lower, and a repulsive centre's field adds to it. Marcus's is (released − λ)²/4λ, for the mean relaxation energy λ, where the two are within twofold. A capture is inverted if it releases more than the final charge's relaxation energy. Light's energies are vertical ones, between the level and that band's edge. They're given where they lie in the gap and both charges keep the carrier on the defect, and don't show that it glows. A width is at half height, for a Gaussian. It takes one vibration along the line for all those in the cell, and so is narrower than they would give wherever soft and stiff ones both take part. A cross-section is for direct capture by many phonons alone, into one final structure, and is the coefficient over √(3kT/m), with the density-of-states mass. It leaves out capture through excited or hydrogen-like states, other vibrations, Auger capture and light, so a real one can be far larger. The carrier is taken to be in its band, though many oxides trap holes by themselves. A host's atom between the sites, with an empty site beside it, has sometimes just swung aside by about 1 Å, with its bonds whole. A small v is a vacancy.", "notes_with_values_in_HSE06_unless_they_name_another_method": ["Some of these results are doubtful; see the notes after them."], "band_gap_eV": {"HSE06": 3.14, "DD-r²SCAN": 3.5, "HISS": 3.68, "r²SCAN": 2.61}, "level_above_valence_band_eV": {"HSE06": 2.4, "DD-r²SCAN": 2.6, "HISS": 2.82, "r²SCAN": 2.03}, "distance_between_the_minima_u½Å": {"HSE06": 2.31, "DD-r²SCAN": 2.39, "HISS": 2.49, "r²SCAN": 2.28}, "longest_move_of_an_atom_Å": {"HSE06": 0.3, "DD-r²SCAN": 0.32, "HISS": 0.33, "r²SCAN": 0.31}, "part_of_each_relaxation_energy_from_ions_beyond_the_cell_eV": 0.09, "states": [{"charge": 0, "net_spin_μB": 1, "structure_in_HSE06": "One As lies on a 4-fold site of Si, with 3 C at 1.97 to 2.00 Å. A 4-fold site of C is empty, 1.83 Å from the As.", "relaxation_energy_eV": {"HSE06": 0.54, "DD-r²SCAN": 0.58, "HISS": 0.64, "r²SCAN": 0.51}, "phonon_energy_meV": {"HSE06": 28, "DD-r²SCAN": 29, "HISS": 31, "r²SCAN": 27}, "Huang_Rhys_factor": {"HSE06": 16.0, "DD-r²SCAN": 18.0, "HISS": 19.0, "r²SCAN": 16.0}}, {"charge": -1, "net_spin_μB": 0, "structure_in_HSE06": "One As lies on a 4-fold site of Si, with 3 C at 1.98 to 1.99 Å. A 4-fold site of C is empty, 1.81 Å from the As. Of the host's other atoms, these have drawn together: Si–Si from 3.08 to 2.56 Å and Si–Si from 3.08 to 2.56 Å.", "relaxation_energy_eV": {"HSE06": 0.52, "DD-r²SCAN": 0.56, "HISS": 0.61, "r²SCAN": 0.5}, "phonon_energy_meV": {"HSE06": 37, "DD-r²SCAN": 37, "HISS": 38, "r²SCAN": 36}, "Huang_Rhys_factor": {"HSE06": 13.0, "DD-r²SCAN": 14.0, "HISS": 14.0, "r²SCAN": 12.0}}], "electron_capture": {"reaction": "As_Si–v_C(0) + e⁻ → As_Si–v_C(-1)", "centre": "neutral", "energy_released_eV": {"HSE06": 0.74, "DD-r²SCAN": 0.9, "HISS": 0.86, "r²SCAN": 0.58}, "barrier_on_the_curves_eV": {"HSE06": 0.07, "r²SCAN": 0.01}, "Marcus's_barrier_eV": {"HSE06": 0.02, "DD-r²SCAN": 0.05, "HISS": 0.02, "r²SCAN": 0.0}, "emitted_light_eV": {"HSE06": 0.21, "DD-r²SCAN": 0.33, "HISS": 0.26, "r²SCAN": 0.07}, "absorbed_light_that_frees_the_carrier_eV": {"HSE06": 1.27, "DD-r²SCAN": 1.48, "HISS": 1.5, "r²SCAN": 1.09}, "doubts_on_the_cross_section": "With the coupling at As_Si–v_C(0) instead, HSE06 gives 1.1e-16 cm².", "direct_multiphonon_cross_section_at_300_K_cm²": {"HSE06": 1.3e-15, "DD-r²SCAN": 3.4e-16, "HISS": 9.2e-16, "r²SCAN": 3.7e-15}, "its_range_among_the_hybrids_in_decades": 0.6, "in_HSE06": {"coupling_eV_per_u½Å": 0.019, "coupling_taken_at": "As_Si–v_C(-1)", "Sommerfeld_factor_at_300_K": 1.0, "coefficient_at_300_K_cm³_per_s": 2.5e-08, "cross_section_cm²": {"150 K": 1.6e-15, "450 K": 1.1e-15}, "its_activation_energy_near_300_K_eV": -0.01}}, "hole_capture": {"reaction": "As_Si–v_C(-1) + h⁺ → As_Si–v_C(0)", "centre": "attractive", "energy_released_eV": {"HSE06": 2.4, "DD-r²SCAN": 2.6, "HISS": 2.82, "r²SCAN": 2.03}, "barrier_rests_on_an_extended_curve_in": "HSE06, DD-r²SCAN and HISS", "barrier_on_the_curves_eV": {"HSE06": "over 2.5", "DD-r²SCAN": "over 2.5", "HISS": "over 2.5", "r²SCAN": "not found, as too few points count"}, "Marcus's_barrier_eV": {"HSE06": 1.66, "DD-r²SCAN": 1.81, "HISS": 1.93, "r²SCAN": 1.14}, "emitted_light_eV": {"HSE06": 1.87, "DD-r²SCAN": 2.02, "HISS": 2.18, "r²SCAN": 1.52}, "its_width_at_0_K_eV": {"HSE06": 0.34, "DD-r²SCAN": 0.35, "HISS": 0.36, "r²SCAN": 0.34}, "absorbed_light_that_frees_the_carrier_eV": {"HSE06": 2.93, "DD-r²SCAN": 3.17, "HISS": 3.42, "r²SCAN": 2.54}, "doubts_on_the_cross_section": "In HSE06 the capture releases over three times its relaxation energy, where one vibration gives far too little, and other routes usually take over. An attractive centre often captures much faster through its hydrogen-like states.", "direct_multiphonon_cross_section_at_300_K_cm²": {"HSE06": "under 1e-24", "DD-r²SCAN": "under 1e-24", "HISS": "under 1e-24"}, "in_HSE06": {"coupling_eV_per_u½Å": 0.01, "coupling_taken_at": "As_Si–v_C(0)", "Sommerfeld_factor_at_300_K": 13.0}}, "agreement_between_methods": {"the_level_lies": {"in the gap's upper half": "HSE06, DD-r²SCAN, HISS and r²SCAN"}, "the_lower_barrier_on_the_curves_is": {"the electron's": "HSE06, DD-r²SCAN and HISS"}, "the_electron's_capture_is": {"inverted": "HSE06, DD-r²SCAN, HISS and r²SCAN"}, "the_hole's_capture_is": {"inverted": "HSE06, DD-r²SCAN, HISS and r²SCAN"}, "range_of_λ_among_the_hybrids_as_percent_of_its_mean": 16}, "atoms_in_HSE06": {"orbital_that_takes_the_carrier": "By Löwdin's projections at x = 0.5 and one k-point, which can make like atoms differ, it has 34% on Si3 (mostly p), 14% on Si2 (mostly p) and 6% on Si1 (mostly p), and 7% on the half of the atoms that is furthest from the defect.", "bonds_and_near_distances_that_change_most_Å_from_0_to_-1": ["Si1–Si3 3.037 → 2.560", "Si1–As1 2.992 → 2.795", "Si1–C5 1.914 → 2.078", "Si1–Si2 2.655 → 2.556", "Si3–C6 1.885 → 1.979", "Si1–C4 1.983 → 2.062", "Si3–Si2 3.061 → 3.121", "C7–Si1 1.878 → 1.927", "Si3–As1 3.079 → 3.031"], "shortest_distances_between_a_vacancy's_neighbours_Å": ["Si–Si 2.65 → 2.56 (3.08 in the perfect crystal)", "Si–Si 3.04 → 2.56 (3.08 in the perfect crystal)", "Si–As 2.99 → 2.79 (3.08 in the perfect crystal)", "Si–As 3.02 → 3.04 (3.08 in the perfect crystal)", "Si–As 3.08 → 3.03 (3.08 in the perfect crystal)", "Si–Si 3.06 → 3.12 (3.08 in the perfect crystal)"], "columns": "atom | place at x = 0, in Å from the defect's middle | move to x = 1, in Å | moments at x = 0 and 1, in μB | Bader charges likewise", "nearest_atoms": ["As1 | -0.75 0.43 0.30 | 0.01 -0.02 0.02 | 0.05 0.00 | 0.80 0.80", "Si1 | 0.92 -2.05 0.34 | -0.02 0.20 -0.22 | 0.08 0.00 | 2.06 1.93", "Si2 | 2.26 0.24 0.35 | 0.03 0.04 0.08 | 0.08 0.00 | 2.05 1.84", "Si3 | 0.77 -0.45 -2.23 | -0.04 -0.17 0.11 | 0.33 0.00 | 2.13 1.84", "C1 | -2.42 -0.42 -0.31 | 0.00 -0.01 0.00 | 0.00 0.00 | -2.44 -2.45", "C2 | -0.83 2.30 -0.30 | 0.01 -0.02 0.01 | 0.00 0.00 | -2.43 -2.42", "C3 | -0.82 0.48 2.30 | 0.00 0.01 0.01 | 0.03 0.00 | -2.43 -2.44", "C4 | -0.72 -2.97 -0.29 | -0.04 -0.03 -0.01 | 0.00 0.00 | -2.76 -2.77", "C5 | 0.76 -2.19 2.24 | -0.01 0.05 -0.07 | 0.03 0.00 | -2.83 -2.76", "C6 | 0.74 1.35 -2.82 | 0.00 -0.09 0.07 | 0.04 0.00 | -2.84 -2.79", "C7 | 2.34 -3.11 -0.31 | -0.01 0.04 -0.02 | 0.00 0.00 | -2.87 -2.85"]}, "curves_in_HSE06": {"columns": "x | Q in u½Å | the cell's energy in eV above its own minimum, of As_Si–v_C(0) | of As_Si–v_C(-1). Brackets mark a point that the curve leaves out, as one charge's electrons are changing their state there or before it, and a dash one that wasn't obtained.", "points": ["-1.73 | -4.00 | 2.607 | (3.336)", "-1.32 | -3.05 | 1.414 | 2.097", "-0.92 | -2.13 | 0.632 | 1.275", "-0.57 | -1.32 | 0.213 | 0.814", "0.00 | 0.00 | 0.000 | 0.434", "0.25 | 0.58 | 0.028 | 0.298", "0.50 | 1.15 | 0.107 | 0.159", "0.75 | 1.73 | 0.241 | 0.047", "1.00 | 2.31 | 0.446 | 0.000", "1.45 | 3.35 | 1.069 | 0.220", "1.72 | 3.97 | 1.675 | 0.642", "2.01 | 4.63 | 2.629 | 1.448", "2.27 | 5.25 | (3.939) | 2.657"]}, "host_crystal": {"primitive_cell_Å": ["3.0779 0.0000 0.0000", "-1.5390 2.6655 0.0000", "0.0000 0.0000 10.0772"], "supercell_matrix": [[0, 4, 0], [2, -1, -1], [-5, -2, 0]], "nearest_image_Å": 12.3, "means_over_directions_in_r²SCAN": {"optical_permittivity": 6.64, "static_permittivity": 10.0, "mean_longitudinal_optical_phonon_meV": 121}, "masses_of_one_band_and_valley_in_HSE06": {"electron": {"density_of_states": 0.35, "harmonic_mean": 0.34}, "hole": {"density_of_states": 1.6, "harmonic_mean": 0.68}}}, "notes_on_the_results": {"notes_with_values_in_HSE06_unless_they_name_another_method": ["In DD-r²SCAN and HISS the carrier moves to other atoms on the way to the valence band, and the curves follow it. Its first orbital might give a lower barrier."]}, "run_times": ["HSE06 relaxation and search for lower electronic states in our DFT code, 3 runs (159 atoms): 21 to 31 s each on one H200.", "HSE06 in our DFT code: both charges' relaxations, the points of both curves, and the searches for lower electronic states (159 atoms): 153 s on one H200.", "HSE06 relaxation of the perfect supercell, and band edges in the primitive cell, in our DFT code (160 atoms): 12 s on one H200.", "HSE06 electron–phonon couplings with the band edges in our DFT code (159 atoms): 93 s on one H200.", "DD-r²SCAN in our DFT code: both charges' relaxations, the points of both curves, and the searches for lower electronic states (159 atoms): 236 s on one H200.", "DD-r²SCAN relaxation of the perfect supercell, and band edges in the primitive cell, in our DFT code (160 atoms): 15 s on one H100.", "HISS in our DFT code: both charges' relaxations, the points of both curves, and the searches for lower electronic states (159 atoms): 214 s on one H200.", "HISS relaxation of the perfect supercell, and band edges in the primitive cell, in our DFT code (160 atoms): 33 s on one H200.", "r²SCAN in our DFT code: both charges' relaxations, the points of both curves, and the searches for lower electronic states (159 atoms): 622 s on 32 vCPUs (AMD EPYC).", "r²SCAN relaxation of the perfect supercell, and band edges in the primitive cell, in our DFT code (160 atoms): 17 s on 32 vCPUs (AMD EPYC)."]}